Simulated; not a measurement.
{"formula": "SrGeF6", "space_group": "R-3m", "property": "refractive index and optical absorption", "method": {"name": "r²SCAN by independent particles, moved to HSE06's gap, without excitons, local fields, phonons or spin–orbit coupling", "program": "dft", "known_error": "In our tests on 54 crystals with direct gaps over 1.2 eV, it missed the refractive index measured below the gap by 3% on average, while Abbe numbers were about a quarter too high, and absorption near the edge was often only half the measured."}, "notes": ["The onsets rest on HSE06's gap, which is too narrow in such halides, and leave out excitons, which lower a real edge and so take back part of that error. In our tests on five, that gap lay from 1.5 eV under the measured edge of absorption to 0.3 above it.", "The remaining notes are on the crystal's structure and ground state.", "The gap of a halide in r²SCAN is typically 25 to 35% too narrow, by our tests."], "caution": "The crystal's structure or ground state is in some doubt; see the notes after the results.", "structure": {"cell": {"a": 7.107, "c": 6.81}, "sites": [["Sr", "3a", 0, 0, 0], ["Ge", "3b", 0, 0, 0.5], ["F", "18h", 0.1166, 0.8834, 0.6594]], "relaxed_in": "r²SCAN", "starting_structure": "a calculated one from the Open Quantum Materials Database"}, "values": {"refractive_index_at_long_wavelengths": 1.47, "electronic_permittivity": 2.16, "refractive_index_at_589_nm": 1.48, "refractive_index_at_589_nm_by_polarisation": {"across c": 1.47, "along c": 1.49}, "birefringence_at_long_wavelengths": 0.021, "birefringence_at_589_nm": 0.021, "abbe_number": 110, "onset_of_direct_absorption_at_1_per_μm_eV": 9.01, "onset_above_band_gap_eV": 0.66, "onset_of_direct_absorption_at_10_per_μm_eV": 9.55, "direct_absorption_at_589_nm_per_μm": 0, "efficiency_of_an_ideal_solar_cell_0.5_μm_thick_by_direct_absorption_percent": 0.0}, "ground_state": {"method": "r²SCAN", "program": "dft", "energy_above_hull_meV_per_atom": 0, "magnetic_order": "none"}, "notes_on_the_results": {"notes": ["Every transition is moved up by 1.50 eV, which makes the least direct gap 8.35 eV, as in HSE06. That is also its band gap.", "The transition across r²SCAN's least direct gap, at Γ, is forbidden or nearly so: its Kane energy 2|p|²/m is under 0.01 eV. The first transition at that point whose mean Kane energy is 1 eV or more lies 0.65 eV higher.", "Direct absorption that is under 1 per μm, but can still matter in a thick piece, begins at the least direct gap of 8.35 eV.", "Some polarisation reaches 1 per μm at 9.00 eV, and at 9.43 eV all of them do, a spread of 0.43 eV. By axis, it is first reached at 9.00 eV across c and 9.43 eV along c.", "Up to 15 eV, the mean ε₂, smoothed by 0.1 eV, has peaks of 1.4 at 11.1 eV and 3.5 at 13.9 eV.", "The remaining notes are on the crystal's structure and ground state.", "Learned potentials relaxed some other structures of this formula and put them higher, and DFT didn't calculate them, so one may still be lower."]}, "run_times": {"this_property": ["HSE06 single point with band energies (8 atoms, 54 k-points, bands at 1 k-point): 7 s on 16 vCPUs (Intel Xeon).", "r²SCAN single point with independent-particle optics (8 atoms, 160 k-points, 64 bands, k·p interpolation between the k-points): 18 s on 4 vCPUs (AMD EPYC).", "r²SCAN single point with independent-particle optics (8 atoms, 160 k-points, 1 k-point for the optics, 23 empty bands): 5 s on 4 vCPUs (AMD EPYC).", "Together these used 3.4 vCPU-minutes."]}}